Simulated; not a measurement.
{"property": "how strain changes a hop's barrier", "host": "orthorhombic NiSi", "formula": "NiSi", "defect": "Pt on a site of Ni paired with a vacancy of Ni", "symbol": "Pt_Ni–v_Ni", "method": "Plane-wave PAW DFT, in a supercell of 96 sites with 4×4×4 k-points, Methfessel–Paxton smearing of 0.2 eV and the defect's own symmetry, at 0 K and without vibrations, dispersion or spin–orbit coupling. The starts are the lowest form and the highest saddle of the lowest path for long-range travel that a search with elastic bands had found in r²SCAN, without strain and with an older build. That path keeps the vacancy within 4.3 Å of the guest. PBEsol relaxed the atoms to 0.005 eV/Å without strain, and to 0.01 at each strain of the series. The saddle, to twice those forces, came from a minimum-mode search on 2×2×2 k-points that tested its curvature and order once but not its ends, and was mostly followed by relaxations across that mode and our own Newton steps along it. r²SCAN and RPBE each moved the atoms again, without strain. Each method has its own lattice and elastic constants, and its cutoff's middle is 390 eV in PBEsol, 570 eV in r²SCAN and 390 eV in RPBE. Each relaxed cell was searched for lower electronic states of that symmetry. A strained one starts from the unstrained structure and magnetic order, so another form may come lower under strain. Dipoles come from the stress less the perfect supercell's, averaged over the defect's own symmetry.", "known_error": "This kind missed its check against measurements. The main methods missed five measured migration volumes, all small and four of them in metals, by 93% of their mean size on average, and one in its sign. PBEsol came within 15% on average of ten activation volumes of diffusion in Cu, Ag, Au and Al, but those are mostly the vacancy's formation. Five interstitials' anisotropies at rest in bcc metals came within 4% on average, though four were measured only as one range. No compound or saddle's anisotropy was checked. The k-mesh suits the barrier and the migration volume, in which its error mostly cancels, but is coarse for each state's own relaxation volume and dipole. ", "definitions": "Strain and stress are positive in tension. The conventional cell's a lies along x and its b in the plane of x and y, and tensors are listed as xx, yy, zz, yz, xz and xy. The elastic dipole is minus the formation energy's slope in the strain, with the atoms' chemical potentials fixed. The relaxation volume is that energy's slope in the pressure, where 1 Å³ is 6.24 meV/GPa. It's the crystal's change of volume at a fixed number of sites. An atom's listed neighbours are only its nearest, and may leave out bonds that are over about a tenth longer. So these volumes and the series leave out the new site that a vacancy's atom may take elsewhere, which its formation volume and enthalpy would include. The barrier is the saddle's energy over the lowest form's, which needn't lie beside it, and leaves out the defect's formation. The migration dipole is the saddle's less the mean over the lowest form's orientations, and a positive migration volume means that pressure raises the barrier. Under biaxial strain the crystal is a film on the named plane with a free face, and under uniaxial stress a bar along the named direction with free sides, both by linear elasticity.", "notes": ["In this host the slopes under biaxial strain or uniaxial stress depend on the k-mesh, and are rough. In four repeats on a finer k-mesh in this host, a slope under biaxial strain or uniaxial stress moved by 12 to 43% of its record's largest.", "Another saddle on the path lay within 0.15 eV of this one, and could become the highest under strain.", "Another form lay within 0.15 eV of the lowest, and could fall below it under strain.", "Another path's top lay within 0.15 eV of this saddle, and could come lower under strain.", "Without strain, one such path runs only along one line, or any equivalent one, and the search found none as low that spreads further."], "host_crystal": {"space_group": "Pnma", "a_b_c_Å": {"PBEsol": [5.099, 3.359, 5.511], "r²SCAN": [5.111, 3.345, 5.568], "RPBE": [5.213, 3.378, 5.667]}, "volume_per_atom_Å3": {"PBEsol": 11.8, "r²SCAN": 11.9, "RPBE": 12.48}, "bulk_modulus_GPa": {"PBEsol": 182, "r²SCAN": 179, "RPBE": 156}, "elastic_constants_in_PBEsol_GPa": {"C11": 294, "C12": 178, "C13": 100, "C22": 244, "C23": 165, "C33": 246, "C44": 119, "C55": 142, "C66": 141}}, "lowest_form": {"structure_in_PBEsol": {"point_group_within_0.04_Å": "m", "in_words": "One Pt has 6 Si at 2.33 to 2.49 Å, and lies on a site of Ni, which in the perfect crystal has 6 neighbours at a mean 2.33 Å. A site of Ni, which in the perfect crystal has 6 neighbours at a mean 2.33 Å, is empty, with 1 Si at 2.05 Å and 5 Si at 2.21 to 2.40 Å from its middle.", "nearest_atoms_Å": ["Pt 1.26 0.00 -0.33", "Si -2.77 0.00 1.73", "Si -2.22 -1.59 -0.86", "Si -2.22 1.59 -0.86", "Si -0.48 0.00 -1.88", "Si 0.28 -1.74 0.94", "Si 0.28 1.74 0.94", "Si 2.19 0.00 1.95", "Si 2.94 1.73 -0.94", "Si 2.94 -1.73 -0.94"]}, "Bader_charges_and_volumes_in_PBEsol": "Pt -1.75 e and 20.9 Å³; the perfect host's Ni -0.57 e and 12.2 Å³; the perfect host's Si +0.57 e and 11.4 Å³", "elastic_dipole_eV": {"PBEsol": [3.5, 2.6, 4.2, 0.0, -0.1, 0.0], "r²SCAN": [3.9, 3.0, 4.8, 0.0, -0.2, 0.0], "RPBE": [2.8, 1.8, 3.5, 0.0, -0.2, 0.0]}, "relaxation_volume_Å3": {"PBEsol": 3.3, "r²SCAN": 3.7, "RPBE": 3.0}}, "saddle": {"structure_in_PBEsol": {"point_group_within_0.04_Å": "1", "in_words": "One Pt has 6 Si at 2.37 to 2.52 Å and 1 Ni at 2.65 Å, and lies on a site of Ni, which in the perfect crystal has 6 neighbours at a mean 2.33 Å. One Si has 5 Ni at 2.15 to 2.30 Å, and lies 0.82 Å from a site of Si, which in the perfect crystal has 6 neighbours at a mean 2.33 Å. One Ni lies between the sites, with 4 Si at 2.15 to 2.29 Å. A site of Ni, which in the perfect crystal has 6 neighbours at a mean 2.33 Å, is empty, with 5 Si at 2.19 to 2.42 Å and 1 Si at 2.78 Å from its middle. A site of Ni, which in the perfect crystal has 6 neighbours at a mean 2.33 Å, is empty, with 4 Si at 2.03 to 2.22 Å, 1 Si at 2.48 Å and 1 Si at 3.17 Å from its middle. The host's other largest moves are Si by 0.33 Å and Si by 0.33 Å.", "nearest_atoms_Å": ["Pt 1.11 2.67 0.40", "Si -0.40 -0.56 -1.95", "Ni -0.47 -0.92 0.16", "Si -2.17 0.81 -0.20", "Si -0.01 0.83 1.56", "Si -2.95 -0.59 2.47", "Ni -1.53 1.23 -2.51", "Si -2.36 -2.18 -0.17", "Ni -1.53 -2.41 -2.44", "Si 0.21 -2.36 1.72", "Ni 1.07 1.16 -1.80", "Si 1.98 -0.59 2.48", "Ni 1.03 -2.33 -1.70", "Si 2.71 -2.25 -0.16", "Si -0.63 2.79 -1.20", "Si 2.77 1.02 -0.22", "Si 0.16 4.47 1.65", "Si 2.04 2.76 2.67", "Si 2.79 4.45 -0.23", "Ni -1.45 2.67 1.04"]}, "Bader_charges_and_volumes_in_PBEsol": "Pt -1.58 e and 19.8 Å³; Si +0.77 e and 10.1 Å³; Ni -0.70 e and 14.3 Å³", "elastic_dipole_eV": {"PBEsol": [5.0, 7.8, 8.7, -1.5, -0.5, -0.4], "r²SCAN": [5.0, 7.4, 9.5, -1.8, -1.7, -0.3], "RPBE": [3.6, 6.1, 8.5, -1.3, -1.0, -0.4]}, "relaxation_volume_Å3": {"PBEsol": 6.4, "r²SCAN": 6.8, "RPBE": 6.5}}, "hop": {"largest_moves_between_its_ends": "Ni by (2.6, 0.0, -0.7) Å", "barrier_eV": {"PBEsol": 2.51, "r²SCAN": 2.59, "RPBE": 2.33}, "migration_dipole_eV": {"PBEsol": [1.5, 5.2, 4.5, -1.5, -0.5, -0.4], "r²SCAN": [1.2, 4.4, 4.7, -1.8, -1.7, -0.3], "RPBE": [0.8, 4.3, 5.0, -1.3, -1.0, -0.4]}, "migration_volume_Å3": {"PBEsol": 3.1, "r²SCAN": 3.1, "RPBE": 3.5}, "slopes_of_the_barrier": {"meV_per_%_of_biaxial_strain": {"(0 0 1)": {"PBEsol": -18, "r²SCAN": -9, "RPBE": -2}}, "meV_per_%_of_strain_under_uniaxial_stress": {"[1 0 0]": {"PBEsol": 22, "r²SCAN": 18, "RPBE": 22}}}, "classical_rates_with_an_assumed_prefactor_of_1e13_per_s": {"at_400_°C": {"log10_of_hops_per_s": {"PBEsol": -5.8, "r²SCAN": -6.4, "RPBE": -4.5}, "factor_at_1_GPa_of_pressure": {"PBEsol": 0.72, "r²SCAN": 0.72, "RPBE": 0.68}, "range_of_the_methods_in_decades": 1.9}}}, "agreement_of_the_methods": "Each of the defect's volumes and slopes has 3 methods. Of the 5 that aren't close to zero, they agree on every sign, and their range is a median 18% of the largest size.", "series_in_PBEsol": {"hydrostatic_pressure": {"volume_change_%": [-1.5, 0.0, 1.5], "pressure_GPa": [2.82, 0.0, -2.63], "lowest_form": {"mean_distance_from_Pt_to_its_6_nearest_Si_Å": [2.406, 2.416, 2.426], "mean_distance_from_an_empty_site_of_Ni_to_its_neighbours_Å": [2.257, 2.272, 2.289]}, "saddle": {"mean_distance_from_Pt_to_its_6_nearest_Si_Å": [2.425, 2.434, 2.444], "mean_distance_from_an_empty_site_of_Ni_to_its_neighbours_less_any_that_has_left_its_site_Å": [2.355, 2.369, 2.383]}, "barrier_eV": [2.561, 2.508, 2.455]}, "biaxial_strain_on_(0 0 1)": {"strain_%": [-2.0, -1.0, 0.0, 1.0, 2.0], "stress_GPa": [-6.68, -3.2, 0.0, 2.91, 5.59], "volume_change_per_unit_strain": 0.92, "lowest_form": {"mean_distance_from_Pt_to_its_6_nearest_Si_Å": [2.402, 2.409, 2.416, 2.423, 2.431], "mean_distance_from_an_empty_site_of_Ni_to_its_neighbours_Å": [2.243, 2.258, 2.272, 2.286, 2.299]}, "saddle": {"mean_distance_from_Pt_to_its_6_nearest_Si_Å": [2.422, 2.427, 2.434, 2.442, 2.45], "mean_distance_from_an_empty_site_of_Ni_to_its_neighbours_less_any_that_has_left_its_site_Å": [2.329, 2.351, 2.369, 2.383, 2.396]}, "barrier_eV": [2.448, 2.504, 2.508, 2.472, 2.406]}, "uniaxial_stress_along_[1 0 0]": {"strain_%": [-1.0, 0.0, 1.0], "stress_GPa": [-1.74, 0.0, 1.46], "volume_change_per_unit_strain": 0.32, "lowest_form": {"mean_distance_from_Pt_to_its_6_nearest_Si_Å": [2.414, 2.416, 2.417], "mean_distance_from_an_empty_site_of_Ni_to_its_neighbours_Å": [2.272, 2.272, 2.273]}, "saddle": {"mean_distance_from_Pt_to_its_6_nearest_Si_Å": [2.43, 2.434, 2.438], "mean_distance_from_an_empty_site_of_Ni_to_its_neighbours_less_any_that_has_left_its_site_Å": [2.365, 2.369, 2.372]}, "barrier_eV": [2.477, 2.508, 2.523]}}, "run_times": ["PBEsol relaxation and search for lower states of the perfect supercell, in the DFT code (96 atoms): 40 s on 32 vCPUs (AMD EPYC).", "PBEsol relaxation and search for lower states, in the DFT code (95 atoms): 265 s on 32 vCPUs (AMD EPYC 9755).", "PBEsol relaxations and searches for lower states under strain of the perfect supercell, in the DFT code, 3 runs (96 atoms): 86 to 167 s each on 32 vCPUs (AMD EPYC).", "PBEsol relaxations and searches for lower states under strain, in the DFT code, 3 runs (95 atoms): 527 to 1,242 s each on 32 vCPUs (AMD EPYC 9755).", "PBEsol saddle search, in the DFT code (95 atoms): 253 s on 32 vCPUs (AMD EPYC 9755).", "PBEsol saddle search and search for lower states, in the DFT code (95 atoms): 532 s on 32 vCPUs (AMD EPYC 9755).", "PBEsol saddle searches and searches for lower states under strain, in the DFT code, 3 runs (95 atoms): 884 to 2,905 s each on 32 vCPUs (AMD EPYC 9755).", "r²SCAN relaxation and search for lower states of the perfect supercell, in the DFT code (96 atoms): 93 s on 32 vCPUs (AMD EPYC).", "r²SCAN relaxation and search for lower states, in the DFT code (95 atoms): 593 s on 32 vCPUs (AMD EPYC 9755).", "r²SCAN saddle search and search for lower states, in the DFT code (95 atoms): 1,440 s on 32 vCPUs (Intel Xeon).", "RPBE relaxation and search for lower states of the perfect supercell, in the DFT code (96 atoms): 44 s on 32 vCPUs (AMD EPYC).", "RPBE relaxation and search for lower states, in the DFT code (95 atoms): 190 s on 32 vCPUs (Intel Xeon).", "RPBE saddle search and search for lower states, in the DFT code (95 atoms): 389 s on 32 vCPUs (AMD EPYC)."]}